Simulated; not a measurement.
{"material": "HfO2 with Ti on 6.25% of the cation sites, as a (111) film at -1% biaxial strain", "wanted": "its permittivity, stiffness and piezoelectric constants", "series": ["Fluorite oxides with 2 Ti on cation sites, in a cell of 32 formula units, as a (111) film at -1% strain: the host changes", "HfO2 with 2 X on cation sites, in a cell of 32 formula units, as a (111) film at -1% strain: the element X changes", "HfO2 with 2 Ti on cation sites, in a cell of 32 formula units, as a (111) film: the strain changes"], "method": "Plane-wave PAW DFT in our DFT code, at 0 K, in a neutral periodic cell of 32 formula units, Hf30Ti2O64, with a smooth cutoff centred at 570 eV (510 in HSE06). Structures were searched with the learned potential PET-MAD, and relaxed on the forces of r²SCAN+rVV10. The cations are in one fixed quasi-random arrangement. The search for the tetragonal phase leans against forms in which Hf and Zr lose their eighth bond, so such a form can lie lower. The film is a bulk cell with no surfaces, whose plane is held at this strain from the same composition's stress-free polar phase (positive is tensile). It can stretch and shear out of that plane. The other phases are clamped to that plane, each in the lowest of the orientations that fit it best. One that wasn't found may last in an orientation that fits less well. Values in r²SCAN, PBEsol and LDA are each relaxed again in that functional, on its own lattice. Gaps are between the last filled and the first empty level on four k-points that include Γ, after a search for lower electronic states, and HSE06's are on the r²SCAN+rVV10 structures. Optical permittivities and Born charges are by perturbation theory, on k-points that our DFT code refines. The ions' harmonic response, the stiffness and the Berry phases are by finite differences on the k-point (¼, ¼, ¼).", "definitions": "Permittivities are relative and at fixed strain, stiffnesses are at fixed field, and piezoelectric constants are the proper ones. All are those of one domain, with no part from moving walls, hopping defects or a change of phase. Axes 1, 2 and 3 are x, y and z, which lie along or near each cell's a, b and c. In the polar phase a is the long axis, and c points along the polarisation as counted from the fluorite structure. The tetragonal phase has a cell like the fluorite's, and its fourfold axis is that of its largest shift, which is usually a. d33f is along the normal of the film, with the plane across it clamped. A mean is a third of the trace. Stiffnesses are the slopes of the stress in the strained state, and C13 is that of σ3. The effective polar frequency is that at which one vibration with all the Born charges' strength would give the ions' part of the permittivity. The shifts are means along axis 3, for a field or a strain along it, and linearity is tested only there. Coordinations are Hoppe's effective ones.", "known_errors": ["Mean errors of r²SCAN+rVV10 against measurements at room temperature, with marks that were set beforehand: monoclinic and polar fluorites' static permittivity, 17% on 4 values (mark 25%); bulk yttria-stabilised zirconia's static permittivity, 21% on 4 values (mark 20%) and 44% on 1 change with doping, which misses; doped tetragonal and cubic films' static permittivity, 41% on 6 values (mark 25%), which misses; yttria-stabilised zirconia's optical permittivity, 9% on 1 value (mark 10%).", "For HfO2 and its alloys alone, the sizes were off by these amounts: static permittivity −31 to +145% (8 values).", "For ZrO2 and its alloys alone, the sizes were off by these amounts: static permittivity −11 to +27% (6 values); optical permittivity +9% (1 value).", "Laboratories differ by up to about half on these permittivities. Stiffnesses, piezoelectric constants, strained films and uncompensated vacancies weren't checked against measurements.", "Against denser k-meshes, in one or two doped cells, the semilocal permittivities, stiffnesses and e33 moved by 0.2% at most, and the shears' e by under 2%, but the one k-point splits tetragonal HfO2's two equal principal values by up to 6%.", "In 16 polar cells VASP, along our DFT code's patterns of shifts, differed on average by 2.9% in the ions' part of ε33, 3.7% in e33 and 0.6% in C33.", "In 3 doped hafnias, the standard deviation between two or three quasi-random arrangements was 0 to 2% in the monoclinic phase's mean static permittivity, 1 to 5% in the polar one's, 18 to 39% in the tetragonal one's and 7 to 43% in e33.", "In 5 doped zirconias, the standard deviation between two or three quasi-random arrangements was 0 to 1% in the monoclinic phase's mean static permittivity, 1 to 10% in the polar one's, 2 to 7% in the tetragonal one's and 3 to 32% in e33."], "doubts": ["Some of these results are doubtful; see the notes after them."], "phases": {"polar orthorhombic (Pca2₁)": {"mean_static_permittivity": {"r²SCAN+rVV10": 21.9, "r²SCAN": 22.8, "PBEsol": 23.3, "LDA": 21.9}, "static_permittivity_normal_to_the_film": {"r²SCAN+rVV10": 22.8, "r²SCAN": 23.7, "PBEsol": 24.3, "LDA": 22.8}, "static_permittivity_11_22_33": {"r²SCAN+rVV10": [19.7, 23.9, 22.3], "r²SCAN": [20.3, 24.9, 23.2], "PBEsol": [21.0, 25.9, 23.1], "LDA": [19.8, 24.4, 21.5]}, "mean_optical_permittivity": {"r²SCAN+rVV10": 4.88, "r²SCAN": 4.85, "PBEsol": 5.3, "LDA": 5.33}, "e33_C_per_m2": {"r²SCAN+rVV10": -1.59, "r²SCAN": -1.49, "PBEsol": -1.51, "LDA": -1.65}, "e31_C_per_m2": {"r²SCAN+rVV10": -1.67, "r²SCAN": -2.04, "PBEsol": -1.62, "LDA": -1.29}, "e32_C_per_m2": {"r²SCAN+rVV10": -1.64, "r²SCAN": -1.7, "PBEsol": -1.58, "LDA": -1.5}, "e15_C_per_m2": {"r²SCAN+rVV10": -0.27, "r²SCAN": -0.36, "PBEsol": -0.27, "LDA": -0.19}, "e24_C_per_m2": {"r²SCAN+rVV10": 0.7, "r²SCAN": 0.68, "PBEsol": 0.75, "LDA": 0.77}, "d33f_pm_per_V": {"r²SCAN+rVV10": -1.67, "r²SCAN": -1.96, "PBEsol": -1.55, "LDA": -1.29}, "C11_C22_C33_GPa": {"r²SCAN+rVV10": [424, 421, 406], "r²SCAN": [392, 417, 408], "PBEsol": [405, 401, 388], "LDA": [448, 423, 401]}, "C23_C13_C12_GPa": {"r²SCAN+rVV10": [136, 124, 166], "r²SCAN": [133, 111, 150], "PBEsol": [133, 122, 161], "LDA": [143, 142, 184]}, "C44_C55_C66_GPa": {"r²SCAN+rVV10": [98, 102, 145], "r²SCAN": [96, 94, 139], "PBEsol": [91, 94, 137], "LDA": [96, 105, 148]}, "gap_eV": {"r²SCAN+rVV10": 3.42, "r²SCAN": 3.4, "PBEsol": 3.03, "LDA": 3.06, "HSE06": 4.71}, "lattice_constants_A": {"r²SCAN+rVV10": [5.198, 4.978, 5.01], "r²SCAN": [5.216, 4.991, 5.027], "PBEsol": [5.196, 4.978, 5.009], "LDA": [5.148, 4.937, 4.963]}, "what_explains_them_in_r²SCAN+rVV10": {"angles_deg": [89.3, 89.3, 89.3], "volume_per_cation_site_A3": 32.41, "density_g_per_cm3": 10.366, "by_element": {"Ti": {"coordination": 6.2, "bond_A": 2.024, "bader_charge_e": 2.36, "mean_born_charge_e": 5.17, "shift_against_O_pm_per_MV_per_cm": 0.83, "shift_against_O_pm_per_percent_of_strain": -1.12}, "Hf": {"coordination": 6.8, "bond_A": 2.122, "bader_charge_e": 2.73, "mean_born_charge_e": 5.23, "shift_against_O_pm_per_MV_per_cm": 0.67, "shift_against_O_pm_per_percent_of_strain": -1.11}, "O": {"coordination": 3.4, "bond_A": 2.113, "bader_charge_e": -1.35, "mean_born_charge_e": -2.61}}, "mean_stress_in_the_plane_GPa": -4.4, "anions'_mean_polar_shift_A": 0.294, "effective_polar_frequency_per_cm": 313, "ions'_part_of_the_permittivity_33": {"linear": 17.5, "between fields of ±1 MV/cm": 17.5}, "with_the_ions_clamped": {"e33_C_per_m2": 0.64, "C33_GPa": 466}, "ions'_part_of_e33_C_per_m2": {"linear": -2.23, "between strains of ±0.5%": -2.23}}}, "tetragonal (P4₂/nmc)": {"orientation": "It has its fourfold axis at about 55° to the film's normal.", "mean_static_permittivity": {"r²SCAN+rVV10": 35.2, "r²SCAN": 35.5, "PBEsol": 34.7, "LDA": 35.3}, "static_permittivity_normal_to_the_film": {"r²SCAN+rVV10": 31.0, "r²SCAN": 30.9, "PBEsol": 31.9, "LDA": 32.3}, "static_permittivity's_principal_values": {"r²SCAN+rVV10": [18.2, 36.4, 51.1], "r²SCAN": [18.2, 36.5, 51.7], "PBEsol": [19.4, 37.1, 47.6], "LDA": [19.5, 37.2, 49.1]}, "mean_optical_permittivity": {"r²SCAN+rVV10": 4.8, "r²SCAN": 4.77, "PBEsol": 5.21, "LDA": 5.25}, "gap_eV": {"r²SCAN+rVV10": 3.82, "r²SCAN": 3.82, "PBEsol": 3.41, "LDA": 3.4, "HSE06": 5.13}, "lattice_constants_A": {"r²SCAN+rVV10": [5.192, 5.052, 5.051], "r²SCAN": [5.218, 5.065, 5.061], "PBEsol": [5.187, 5.054, 5.051], "LDA": [5.126, 5.012, 5.011]}, "share_of_Hf_and_Zr_with_eight_bonds_of_those_that_vacancies_allow": {"r²SCAN+rVV10": 0.43, "r²SCAN": 0.37, "PBEsol": 0.4, "LDA": 0.43}, "what_explains_them_in_r²SCAN+rVV10": {"angles_deg": [88.0, 89.0, 88.6], "volume_per_cation_site_A3": 33.08, "density_g_per_cm3": 10.155, "by_element": {"Ti": {"coordination": 4.3, "bond_A": 1.886, "bader_charge_e": 2.33, "mean_born_charge_e": 5.06, "shift_against_O_pm_per_MV_per_cm": 3.95}, "Hf": {"coordination": 6.5, "bond_A": 2.126, "bader_charge_e": 2.73, "mean_born_charge_e": 5.24, "shift_against_O_pm_per_MV_per_cm": 2.3}, "O": {"coordination": 3.2, "bond_A": 2.11, "bader_charge_e": -1.35, "mean_born_charge_e": -2.61}}, "mean_stress_in_the_plane_GPa": -0.1, "anions'_mean_tetragonal_shift_along_a_b_c_A": [0.31, 0.0, 0.04], "effective_polar_frequency_per_cm": 231, "ions'_part_of_the_permittivity_33": {"linear": 39.7, "between fields of ±1 MV/cm": 57.3}}}, "monoclinic (P2₁/c)": {"orientation": "It has its long axis (when stress-free) at about 55° to the film's normal, its twofold axis at about 55° to the film's normal and the normal within its acute angle.", "mean_static_permittivity": {"r²SCAN+rVV10": 22.6, "r²SCAN": 23.2, "PBEsol": 23.4, "LDA": 22.3}, "static_permittivity_normal_to_the_film": {"r²SCAN+rVV10": 20.3, "r²SCAN": 20.7, "PBEsol": 21.2, "LDA": 20.5}, "static_permittivity's_principal_values": {"r²SCAN+rVV10": [15.4, 22.0, 30.3], "r²SCAN": [15.7, 22.7, 31.1], "PBEsol": [16.2, 22.8, 31.1], "LDA": [15.6, 21.6, 29.6]}, "mean_optical_permittivity": {"r²SCAN+rVV10": 4.66, "r²SCAN": 4.64, "PBEsol": 5.06, "LDA": 5.09}, "gap_eV": {"r²SCAN+rVV10": 3.66, "r²SCAN": 3.65, "PBEsol": 3.23, "LDA": 3.23, "HSE06": 4.96}, "lattice_constants_A": {"r²SCAN+rVV10": [5.017, 5.135, 5.353], "r²SCAN": [5.032, 5.147, 5.372], "PBEsol": [5.021, 5.133, 5.353], "LDA": [4.979, 5.092, 5.301]}, "what_explains_them_in_r²SCAN+rVV10": {"angles_deg": [84.0, 87.5, 89.6], "volume_per_cation_site_A3": 34.26, "density_g_per_cm3": 9.808, "by_element": {"Ti": {"coordination": 5.3, "bond_A": 1.959, "bader_charge_e": 2.36, "mean_born_charge_e": 5.23, "shift_against_O_pm_per_MV_per_cm": 0.69}, "Hf": {"coordination": 6.3, "bond_A": 2.109, "bader_charge_e": 2.73, "mean_born_charge_e": 5.21, "shift_against_O_pm_per_MV_per_cm": 0.47}, "O": {"coordination": 3.2, "bond_A": 2.102, "bader_charge_e": -1.35, "mean_born_charge_e": -2.6}}, "mean_stress_in_the_plane_GPa": -0.7, "effective_polar_frequency_per_cm": 300, "ions'_part_of_the_permittivity_33": {"linear": 12.5, "between fields of ±1 MV/cm": 12.5}}}}, "changes": {"from": "HfO2 with Ti on 6.25% of the cation sites, as a (111) film at 0% biaxial strain", "the polar phase's static permittivity normal to the film": {"r²SCAN+rVV10": 0.0, "r²SCAN": 0.0, "PBEsol": 0.1, "LDA": 0.0, "methods_agree_on_the_sign": "too close to tell"}, "the polar phase's e33, in C/m²": {"r²SCAN+rVV10": 0.0, "r²SCAN": 0.15, "PBEsol": 0.0, "LDA": -0.11, "methods_agree_on_the_sign": "no"}, "the polar phase's d33 with its plane clamped, in pm/V": {"r²SCAN+rVV10": -0.23, "r²SCAN": -0.04, "PBEsol": -0.28, "LDA": -0.35, "methods_agree_on_the_sign": "too close to tell"}, "the tetragonal phase's static permittivity normal to the film, with its fourfold axis at about 55° to the film's normal": {"r²SCAN+rVV10": -10.5, "r²SCAN": -10.2, "PBEsol": -10.9, "LDA": -8.2, "methods_agree_on_the_sign": "yes", "note": "In at least one method the other case's tetragonal cell is far from its pure phase."}, "the monoclinic phase's static permittivity normal to the film, with its long axis (when stress-free) at about 55° to the film's normal, its twofold axis at about 55° to the film's normal and the normal within its acute angle": {"r²SCAN+rVV10": -0.6, "r²SCAN": -0.7, "PBEsol": -0.6, "LDA": -0.2, "methods_agree_on_the_sign": "too close to tell", "note": "In at least one method the other case's monoclinic cell is far from its pure phase."}}, "r²SCAN+rVV10_structure_of_the_polar_phase": {"cell_A": [[10.397, 0.059, 0.062], [0.057, 9.956, 0.062], [0.057, 0.059, 10.021]], "fractional_positions": {"Ti": "0.9817 0.9958 0.9995; 0.7684 0.4936 0.7489", "Hf": "0.9834 0.9914 0.4999; 0.0150 0.7602 0.7529; 0.0166 0.7599 0.2493; 0.9820 0.4910 0.9972; 0.9831 0.4922 0.5022; 0.0139 0.2582 0.7505; 0.0161 0.2579 0.2512; 0.7670 0.9888 0.7514; 0.7678 0.9912 0.2470; 0.7361 0.7584 0.9999; 0.7340 0.7582 0.5001; 0.7669 0.4893 0.2505; 0.7336 0.2595 0.9979; 0.7346 0.2616 0.5035; 0.4848 0.9902 0.9985; 0.4847 0.9919 0.4998; 0.5157 0.7562 0.7485; 0.5170 0.7581 0.2507; 0.4846 0.4909 0.9997; 0.4843 0.4916 0.5004; 0.5181 0.2607 0.7513; 0.5176 0.2582 0.2514; 0.2651 0.9905 0.7509; 0.2660 0.9890 0.2495; 0.2311 0.7608 0.0013; 0.2329 0.7591 0.5006; 0.2649 0.4903 0.7500; 0.2657 0.4893 0.2483; 0.2338 0.2563 0.9978; 0.2335 0.2592 0.5003", "O": "0.8680 0.8521 0.8744; 0.8818 0.8528 0.6239; 0.8681 0.8536 0.3733; 0.8872 0.8576 0.1198; 0.9305 0.5852 0.8126; 0.8121 0.5856 0.5737; 0.9333 0.5883 0.3192; 0.8160 0.5882 0.0699; 0.8630 0.3590 0.8707; 0.8808 0.3546 0.6260; 0.8698 0.3527 0.3752; 0.8828 0.3504 0.1222; 0.9359 0.0860 0.8238; 0.8164 0.0893 0.5711; 0.9348 0.0871 0.3171; 0.8193 0.0848 0.0615; 0.6180 0.8885 0.8732; 0.6331 0.8958 0.6248; 0.6188 0.8958 0.3736; 0.6346 0.8941 0.1237; 0.6881 0.6494 0.8120; 0.5623 0.6645 0.5629; 0.6854 0.6606 0.3175; 0.5654 0.6614 0.0647; 0.6187 0.3952 0.8747; 0.6358 0.4005 0.6298; 0.6190 0.3954 0.3766; 0.6328 0.3953 0.1256; 0.6845 0.1590 0.8185; 0.5650 0.1642 0.5663; 0.6873 0.1621 0.3173; 0.5667 0.1594 0.0678; 0.3669 0.8529 0.8751; 0.3819 0.8529 0.6254; 0.3692 0.8529 0.3757; 0.3830 0.8526 0.1247; 0.4340 0.5861 0.8149; 0.3141 0.5872 0.5672; 0.4348 0.5857 0.3147; 0.3140 0.5870 0.0658; 0.3677 0.3533 0.8757; 0.3823 0.3532 0.6253; 0.3688 0.3534 0.3755; 0.3826 0.3515 0.1244; 0.4356 0.0867 0.8158; 0.3145 0.0867 0.5661; 0.4351 0.0866 0.3158; 0.3154 0.0862 0.0657; 0.1125 0.9001 0.8799; 0.1313 0.8958 0.6273; 0.1183 0.8956 0.3757; 0.1317 0.8955 0.1259; 0.1829 0.6627 0.8181; 0.0635 0.6625 0.5675; 0.1854 0.6617 0.3168; 0.0642 0.6585 0.0676; 0.1158 0.3943 0.8738; 0.1317 0.3958 0.6250; 0.1174 0.3956 0.3743; 0.1316 0.3895 0.1232; 0.1866 0.1643 0.8135; 0.0636 0.1620 0.5667; 0.1853 0.1618 0.3155; 0.0617 0.1493 0.0619"}}, "notes_on_the_results": {"doubts": ["In every method the tetragonal cell has distorted with the cell's own period, and only 37 to 43% of the Hf and Zr that could have eight bonds keep them. That can halve its permittivity.", "The tetragonal phase's ions don't respond linearly to fields of ±1 MV/cm in r²SCAN+rVV10, so its linear values may hold only for much smaller ones.", "In r²SCAN+rVV10, PBEsol and LDA the monoclinic cell lies 25 to 28% of the way from the pure phase to the tetragonal phase, so its permittivity can be far from an undistorted one's."]}, "run_times": ["one phase's search with PET-MAD, and its r²SCAN+rVV10 relaxations in our DFT code, 3 runs (96 atoms): 227 to 421 s each on 4 vCPUs (AMD EPYC).", "one phase's search with PET-MAD, and its r²SCAN+rVV10 relaxations in our DFT code, 3 runs (96 atoms): 167 to 474 s each on 8 vCPUs (AMD EPYC).", "one phase's r²SCAN+rVV10 relaxations in our DFT code as a clamped film, with starts and steps from PET-MAD, 3 runs (96 atoms): 182 to 650 s each on 8 vCPUs (Intel Xeon).", "r²SCAN+rVV10 relaxations and responses to fields and strains, for 3 phases, in our DFT code (96 atoms): 7,106 s on 16 vCPUs (AMD EPYC).", "the phases relaxed again in r²SCAN, in our DFT code, with steps from PET-MAD (96 atoms): 145 s on 8 vCPUs (AMD EPYC).", "r²SCAN relaxations and responses to fields and strains, for 3 phases, in our DFT code (96 atoms): 1,837 s on 16 vCPUs (AMD EPYC).", "the phases relaxed again in PBEsol, in our DFT code, with steps from PET-MAD (96 atoms): 454 s on 8 vCPUs (Intel Xeon).", "PBEsol relaxations and responses to fields and strains, for 3 phases, in our DFT code (96 atoms): 3,539 s on 16 vCPUs (Intel Xeon).", "the phases relaxed again in LDA, in our DFT code, with steps from PET-MAD (96 atoms): 321 s on 8 vCPUs (Intel Xeon).", "LDA relaxations and responses to fields and strains, for 3 phases, in our DFT code (96 atoms): 1,327 s on 16 vCPUs (AMD EPYC).", "HSE06 single points in our DFT code, with a search for lower electronic states (96 atoms): 968 s on 16 vCPUs (AMD EPYC)."]}